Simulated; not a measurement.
{"material": "Pm-3m HoTl(111) on P-3m1 PdTe₂(0001)", "family": "joints between two conductors", "design": {"substrate": "PdTe2", "film": "HoTl", "fit": 1}, "method": "One abrupt interface between two stoichiometric slabs in vacuum, at 0 K, with the film strained to the substrate. Indices are on the axes of each space group's standard setting. Each crystal was relaxed beforehand in r²SCAN+rVV10 in VASP. The learned potential PET-MAD ranked its faces and endings, and with D3 chose the arrangement, and but for magnetic metals and some other magnets set the film's thinning and inner displacements and each slab's far face, which DFT holds as they are. r²SCAN+rVV10 in our DFT code (PAW, 480 eV, dipole correction) relaxed up to 6 Å on each side of the interface, and the same atoms of each slab alone, for up to three pairs of endings. The values are those of the pair with the highest work of separation less the cost of its two cuts, which is the potential's less what the bare slabs gain in DFT.", "check_against_measurements": {"summary": "The works were compared with published values for 30 pairs. The 6 pairs of solid elements, whose values rest on estimated surface energies, were 0.27 J/m² off (root mean square), but the 24 of a metal on a carbide, nitride or boride, mostly measured as liquid drops and then raised by 28% (the median by which the solid metals' calculated surface energies exceed their liquids' measured surface tensions), were 1.3 J/m² too high on average, and their differences hardly beat predicting none (1.15 against 1.26 J/m²). The work functions of 41 faces, nearly all of elements, were 0.31 eV off, and 0.11 eV too low on average. Works between other compounds, and the distance, are unchecked. About a fifth of the library was added after this comparison: most of its magnets, ordered alloys and semimetals, every crystal of over 24 atoms, and those with Pr, Nd or a noble gas.", "properties": {"work of separation": {"bar": "missed, with an error in a change of 1.18 J/m², against a bar of 0.45 and 1.44 for predicting no change", "least_change_taken_as_resolved": "1.45 J/m²"}, "contact potential": {"bar": "missed, with an error in a change of 0.41 eV, against a bar of 0.30 and 0.82 for predicting no change", "least_change_taken_as_resolved": "0.45 eV"}}}, "known_limit": "Where our DFT code holds a lanthanide's 4f shell in the core, it uses pslibrary's PAW files with an added f projector. That projector was set by agreement with VASP, so a repeat in VASP isn't wholly independent.", "warnings": ["The 4f electrons of Ho are held in the core, as for a trivalent atom, by pslibrary's PAW files with an added f projector that was set by agreement with VASP.", "Nothing tests how far the two crystals would react in time, or whether this interface could be grown. Other faces, endings or oxygen contents can give very different values."], "caution": "Some of these results are doubtful; see the notes after them.", "substrate": {"formula": "PdTe2", "space_group": "P-3m1", "lattice_lengths_A": [4.056, 4.056, 5.169], "face": "(0001)", "cells_in_the_ending": 1, "outer_planes_before_relaxing": "Te, Pd at 1.4 Å, Te at 2.7 Å", "on_the_relaxed_bare_face": "each element's outermost atom lies at a depth of 0.0 Å for Te and 1.4 Å for Pd", "bare_work_function_eV": 4.88}, "film": {"formula": "HoTl", "space_group": "Pm-3m", "lattice_lengths_A": [3.731, 3.731, 3.731], "face": "(111)", "cells_in_the_ending": 1, "outer_planes_before_relaxing": "Ho, Tl at 1.1 Å, Ho at 2.2 Å", "on_the_relaxed_bare_face": "each element's outermost atom lies at a depth of 0.0 Å for Ho and 0.4 Å for Tl", "note": "The lattice lengths are the unstrained crystal's, and the bare levels the strained film's.", "bare_work_function_eV": 3.03}, "fit": "4 cells of HoTl(111) on 7 of PdTe₂(0001), with [01-1] along [5-4-10], in 99.7 Å² and 111 atoms; the film is strained by +1.7% and +1.7% in the plane and −0.9% along its normal", "values": {"work_of_separation_J_per_m2": 2.3, "shortest_distance_across_A": 2.76, "contact_potential_eV": -1.85}, "standard_errors": {}, "definitions": {"work_of_separation_J_per_m2": "The energy to part the interface into two relaxed slabs, with the film still strained.", "shortest_distance_across_A": "The shortest distance between an atom of the substrate and one of the film.", "contact_potential_eV": "The film's work function less the substrate's, on the bare faces that join."}, "search": ["the learned potential PET-MAD, with D3's dispersion, relaxed 32 placings of 2 pairs of endings, and has a work of separation of 2.11 J/m² for this one", "PdTe₂ ends, before relaxing and in one cell of its face, in Te, Pd at 1.4 Å, Te at 2.7 Å", "HoTl ends, before relaxing and in one cell of its face, in Ho, Tl at 1.1 Å, Ho at 2.2 Å", "the potential has no spin, and was given Y in place of Ho"], "other_endings": ["in the same DFT with HoTl ending in Tl, Ho at 1.1 Å, Tl at 2.2 Å, which ranks 0.71 J/m² behind: contact potential −0.75 eV and work of separation 1.58 J/m², with a bare work function of 4.13 eV for HoTl and Ho–Te nearest across (its joined cell's furthest atom, of Ho, moved 1.62 Å; less sure, for a rearranged joined cell)"], "bonding": "shortest distance across 2.76 Å (Ho–Pd, the film's atom first); contacts within 1.17 times their covalent radii and 0.7 Å of both atoms' shortest: Ho–Pd 6.0 per nm² at 2.76–3.46 Å, Ho–Te 21.1 per nm² at 2.88–3.34 Å, Tl–Te 1.0 per nm² at 2.96 Å", "structure": {"cell_A": [[-2.028, 10.537, 0.0], [-8.111, -7.025, 0.0], [0.0, 0.0, 40.96]], "symbols": "Te Pd Te Te Pd Te Te Pd Te Te Pd Te Te Pd Te Te Pd Te Te Pd Te Te Pd Te Te Pd Te Te Pd Te Te Pd Te Te Pd Te Te Pd Te Te Pd Te Te Pd Te Te Pd Te Te Pd Te Te Pd Te Te Pd Te Te Pd Te Te Pd Te Tl Ho Tl Ho Tl Ho Tl Ho Tl Ho Tl Ho Tl Ho Tl Ho Tl Ho Tl Ho Tl Ho Tl Ho Tl Ho Tl Ho Tl Ho Tl Ho Tl Ho Tl Ho Tl Ho Tl Ho Tl Ho Tl Ho Tl Ho Tl Ho", "substrate_atoms": 63, "positions_from_the_learned_potential_A": [[-4.06, -2.34, 6.82], [-6.09, -3.51, 8.19], [-6.09, -1.17, 9.53], [-4.06, -2.34, 11.99], [-6.08, -3.51, 13.36], [-6.08, -1.17, 14.72], [-3.91, -2.38, 16.95], [-6.02, -3.35, 18.44], [-5.59, -0.89, 19.61], [-6.09, 1.17, 6.82], [-8.11, -0.0, 8.19], [-8.11, 2.34, 9.53], [-6.08, 1.17, 11.99], [-8.11, -0.0, 13.36], [-8.11, 2.34, 14.72], [-5.9, 1.42, 17.05], [-7.89, 0.14, 18.38], [-8.58, 2.39, 19.6], [-2.03, 1.17, 6.82], [-4.06, -0.0, 8.19], [-4.06, 2.34, 9.53], [-2.03, 1.17, 11.99], [-4.06, -0.0, 13.36], [-4.06, 2.34, 14.72], [-1.95, 2.09, 17.92], [-3.59, 0.05, 17.95], [-4.47, 2.45, 21.41], [-4.06, 4.68, 6.82], [-6.09, 3.51, 8.19], [-6.09, 5.85, 9.53], [-4.06, 4.68, 11.99], [-6.08, 3.51, 13.36], [-6.08, 5.85, 14.72], [-4.03, 4.54, 17.61], [-6.33, 3.56, 18.57], [-6.43, 5.77, 20.09], [-8.11, 4.68, 6.82], [-0.0, -0.0, 8.19], [-8.11, -4.68, 9.53], [-8.11, 4.68, 11.99], [0.0, 0.0, 13.36], [-8.11, -4.68, 14.72], [-8.48, 4.86, 17.15], [-0.49, -0.12, 18.13], [-7.86, -5.33, 21.74], [-8.11, -2.34, 6.82], [-2.03, 3.51, 8.19], [-2.03, 5.85, 9.53], [-8.11, -2.34, 11.99], [-2.03, 3.51, 13.36], [-2.03, 5.85, 14.72], [-8.03, -2.21, 17.22], [-1.95, 5.54, 18.96], [-8.7, -1.29, 21.36], [-2.03, 8.2, 6.82], [-4.06, 7.02, 8.19], [-2.03, -1.17, 9.53], [-2.03, 8.2, 11.99], [-4.06, 7.02, 13.36], [-2.03, -1.17, 14.72], [-2.18, 7.84, 17.33], [-4.28, 6.98, 18.7], [-4.27, 8.31, 21.56], [-7.22, -5.48, 34.14], [-6.21, 5.63, 33.17], [-2.15, 0.95, 32.33], [-7.22, -5.49, 30.99], [-6.21, 5.64, 29.94], [-2.15, 0.95, 28.86], [-7.22, -5.49, 27.79], [-6.15, 5.67, 26.84], [-2.14, 0.84, 25.45], [-7.2, -5.32, 24.69], [-6.11, 5.59, 23.77], [-7.27, 3.4, 21.99], [-4.18, 3.3, 34.14], [-1.14, 3.88, 33.17], [-7.22, 2.7, 32.33], [-4.18, 3.29, 30.99], [-1.14, 3.88, 29.94], [-7.22, 2.71, 28.86], [-4.18, 3.29, 27.79], [-1.21, 3.87, 26.69], [-7.28, 2.72, 25.56], [-4.28, 3.13, 24.46], [-1.44, 3.79, 23.54], [-2.35, 0.5, 20.42], [-8.24, -0.22, 34.14], [-5.19, 0.36, 33.17], [-3.17, 6.21, 32.33], [-8.23, -0.23, 30.99], [-5.19, 0.37, 29.94], [-3.16, 6.22, 28.86], [-8.23, -0.22, 27.79], [-5.18, 0.4, 26.7], [-3.08, 6.21, 25.44], [-8.24, -0.21, 24.24], [-5.23, 0.07, 23.44], [-6.0, -2.82, 21.9], [-3.17, -1.97, 34.14], [-2.15, 9.14, 33.17], [-6.21, -2.57, 32.33], [-3.16, -1.98, 30.99], [-2.15, 9.15, 29.94], [-6.2, -2.56, 28.86], [-3.16, -1.98, 27.79], [-2.18, 9.11, 26.67], [-6.27, -2.4, 25.59], [-3.1, -2.03, 24.47], [-1.97, 9.24, 23.46], [-3.64, 5.37, 21.34]], "relaxed_positions_A": [[-4.06, -2.34, 6.82], [-6.09, -3.51, 8.19], [-6.09, -1.17, 9.53], [-4.06, -2.34, 11.99], [-6.08, -3.51, 13.36], [-6.08, -1.17, 14.72], [-3.93, -2.29, 16.99], [-6.02, -3.28, 18.52], [-5.83, -0.86, 19.77], [-6.09, 1.17, 6.82], [-8.11, -0.0, 8.19], [-8.11, 2.34, 9.53], [-6.08, 1.17, 11.99], [-8.11, 0.0, 13.36], [-8.11, 2.34, 14.72], [-6.15, 1.46, 17.06], [-8.03, 0.07, 18.44], [-8.55, 2.21, 19.89], [-2.03, 1.17, 6.82], [-4.06, -0.0, 8.19], [-4.06, 2.34, 9.53], [-2.03, 1.17, 11.99], [-4.06, 0.0, 13.36], [-4.06, 2.34, 14.72], [-1.99, 1.36, 17.17], [-4.02, 0.09, 18.17], [-3.92, 2.56, 21.57], [-4.06, 4.68, 6.82], [-6.09, 3.51, 8.19], [-6.09, 5.85, 9.53], [-4.06, 4.68, 11.99], [-6.08, 3.51, 13.36], [-6.08, 5.85, 14.72], [-4.0, 4.31, 17.75], [-6.43, 3.53, 18.63], [-6.41, 5.75, 20.08], [-8.11, 4.68, 6.82], [-0.0, -0.0, 8.19], [-8.11, -4.68, 9.53], [-8.11, 4.68, 11.99], [0.0, 0.0, 13.36], [-8.11, -4.68, 14.72], [-8.28, 5.02, 17.13], [-0.03, -0.11, 18.18], [-7.67, -5.44, 21.78], [-8.11, -2.34, 6.82], [-2.03, 3.51, 8.19], [-2.03, 5.85, 9.53], [-8.11, -2.34, 11.99], [-2.03, 3.51, 13.36], [-2.03, 5.85, 14.72], [-8.17, -2.32, 17.38], [-2.05, 5.46, 19.1], [-8.78, -1.48, 21.51], [-2.03, 8.2, 6.82], [-4.06, 7.02, 8.19], [-2.03, -1.17, 9.53], [-2.03, 8.2, 11.99], [-4.06, 7.02, 13.36], [-2.03, -1.17, 14.72], [-2.29, 7.8, 17.41], [-4.39, 6.83, 18.59], [-4.78, 8.57, 21.69], [-7.18, -5.57, 34.15], [-6.17, 5.55, 33.18], [-2.11, 0.86, 32.33], [-7.18, -5.58, 31.0], [-6.17, 5.55, 29.95], [-2.11, 0.87, 28.86], [-7.18, -5.57, 27.79], [-6.15, 5.57, 26.91], [-2.05, 0.74, 25.59], [-7.08, -5.48, 24.69], [-6.01, 5.55, 23.89], [-6.87, 3.36, 21.93], [-4.14, 3.21, 34.15], [-1.1, 3.79, 33.18], [-7.18, 2.62, 32.33], [-4.14, 3.2, 31.0], [-1.1, 3.8, 29.95], [-7.18, 2.62, 28.86], [-4.14, 3.21, 27.79], [-1.15, 3.8, 26.77], [-7.21, 2.56, 25.49], [-4.13, 3.09, 24.58], [-1.14, 3.72, 23.78], [-1.99, 0.45, 20.04], [-8.2, -0.3, 34.15], [-5.15, 0.28, 33.18], [-3.13, 6.13, 32.33], [-8.19, -0.31, 31.0], [-5.15, 0.28, 29.95], [-3.12, 6.13, 28.86], [-8.19, -0.3, 27.79], [-5.14, 0.29, 26.75], [-3.08, 6.12, 25.52], [-8.28, -0.23, 24.27], [-5.31, 0.19, 23.52], [-5.97, -2.85, 21.95], [-3.13, -2.06, 34.15], [-2.11, 9.06, 33.18], [-6.17, -2.65, 32.33], [-3.12, -2.07, 31.0], [-2.11, 9.06, 29.95], [-6.16, -2.65, 28.86], [-3.12, -2.06, 27.79], [-2.08, 9.02, 26.72], [-6.28, -2.47, 25.59], [-3.13, -2.08, 24.63], [-2.01, 9.14, 23.47], [-3.7, 5.66, 21.41]], "largest_force_eV_per_A": 0.034}, "notes_on_the_results": {"warnings": ["The joined cell has rearranged, moving an atom of Te in PdTe₂ by 2.1 Å and an atom of Ho in HoTl by 2.5 Å, and another search could end elsewhere.", "The crystals have begun to react or mix, and the values include that. These atoms have lost at least half of their shortest bonds to their own crystal, and are bonded to the other: 3 Te of PdTe₂ (from Pd to Ho) and 2 Ho of HoTl (from Tl to Pd).", "In the joined cell, through much of the slab of PdTe₂, some distances between neighbours have changed by about 0.3 Å beyond any strain, so it may no longer have the structure that is named."]}, "run_times": ["structure search with the learned potential PET-MAD and D3 (111 atoms): 234 s on 16 vCPUs (AMD EPYC).", "r²SCAN+rVV10 relaxation of a slab in our DFT code, 5 runs (48 to 111 atoms): 45 to 381 s each on 16 vCPUs (AMD EPYC, Intel Xeon).", "r²SCAN+rVV10 single point of a slab in our DFT code, 5 runs (48 to 111 atoms): 62 to 583 s each on 16 vCPUs (AMD EPYC, Intel Xeon)."]}